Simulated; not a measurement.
{"formula": "BaSrMg2F8", "space_group": "I-4", "property": "Seebeck coefficient against doping and temperature", "of": {"carriers": "electrons"}, "method": {"name": "Boltzmann equation at a constant relaxation time, on HSE06's bands with spin–orbit coupling, as our own script fitted them to its levels and r²SCAN's", "program": "Our DFT code and BoltzTraP2 26.3.1", "known_error": "In our only tests with gaps over 1 eV in r²SCAN, on three oxides and TiCoSb, whose gaps reach 2.2 eV, it fell short of all 14 measured coefficients, typically by a third."}, "notes": ["BoltzTraP2 interpolated the bands from 79 k-points that symmetry leaves distinct, and misses further points near the edges by about 3 meV.", "Each mass is that of one parabolic band with as many electrons and the same conductivity or Seebeck coefficient.", "The values without an axis are for grains of all orientations side by side.", "While one sign of carrier conducts, the coefficient depends on how the relaxation time changes with energy, and not on its length. The second set of values has scattering in proportion to the density of states, which in doped crystals missed measurements by more, nearly always falling short, and sometimes had the wrong sign.", "The highest power factor is sought among the dopings of 10¹⁷ to 10²¹ per cm³ that give the coefficient the carriers' own sign, and leave the Fermi level within 0.5 eV of the gap.", "Doping only moves the Fermi level in the static crystal's bands, which is crude at 10²¹ per cm³. Phonon drag and polarons are left out, and whether the crystal can be so doped or so heated isn't calculated.", "The remaining notes are on the crystal's structure and ground state.", "The gap of a halide in r²SCAN is typically 25 to 35% too narrow, by our tests."], "caution": "Some of these results are doubtful; see the notes after them.", "values": {"net_doping_per_cm3": [1e+18, 1e+19, 1e+20, 1e+21], "seebeck_coefficient_microvolt_per_K": {"300 K": [-411, -220, -72, null], "600 K": [-501, -305, -129, null], "900 K": [-554, -357, -172, null]}, "seebeck_coefficient_with_scattering_by_density_of_states_microvolt_per_K": {"300 K": [-362, -177, -48, null], "600 K": [-454, -260, -94, null], "900 K": [-506, -310, -131, null]}, "seebeck_coefficient_by_axis_microvolt_per_K": {"a": {"300 K": [-411, -220, -72, null], "600 K": [-501, -305, -129, null], "900 K": [-554, -357, -172, null]}, "c": {"300 K": [-411, -220, -72, null], "600 K": [-501, -305, -129, null], "900 K": [-554, -357, -172, null]}}, "conductivity_over_relaxation_time_1e18_per_ohm_m_s": {"300 K": [0.053, 0.53, 5.1, null], "600 K": [0.052, 0.52, 5.1, null], "900 K": [0.051, 0.51, 5.0, null]}, "conductivity_over_relaxation_time_by_axis_1e18_per_ohm_m_s": {"a": {"300 K": [0.053, 0.53, 5.2, null], "600 K": [0.053, 0.52, 5.2, null], "900 K": [0.052, 0.52, 5.1, null]}, "c": {"300 K": [0.051, 0.51, 5.0, null], "600 K": [0.05, 0.5, 4.9, null], "900 K": [0.05, 0.49, 4.9, null]}}, "fermi_level_above_the_conduction_band_bottom_eV": {"300 K": [-0.06, 0.01, 0.14, null], "600 K": [-0.17, -0.05, 0.13, null], "900 K": [-0.31, -0.12, 0.1, null]}, "conductivity_mass_in_electron_masses": {"300 K": [0.53, 0.54, 0.55, null], "600 K": [0.54, 0.54, 0.55, null], "900 K": [0.55, 0.55, 0.56, null]}, "seebeck_mass_in_electron_masses": {"300 K": [0.53, 0.53, 0.53, null], "600 K": [0.53, 0.53, 0.54, null], "900 K": [0.53, 0.53, 0.54, null]}, "highest_power_factor_over_relaxation_time_1e10_W_per_m_K2_s": {"300 K": 3.0, "600 K": 8.5, "900 K": 15}, "doping_at_that_power_factor_per_cm3": {"300 K": 3e+19, "600 K": 1e+20, "900 K": 2e+20}, "seebeck_coefficient_at_that_power_factor_microvolt_per_K": {"300 K": -131, "600 K": -132, "900 K": -135}, "gap_of_these_bands_eV": 8.86}, "structure": {"cell": {"a": 5.538, "c": 11.938}, "sites": [["Ba", "2a", 0, 0, 0], ["Sr", "2c", 0, 0.5, 0.25], ["Mg", "2b", 0, 0, 0.5], ["Mg", "2d", 0, 0.5, 0.75], ["F", "8g", 0.1442, 0.2478, 0.4137], ["F", "8g", 0.1668, 0.744, 0.8289]], "relaxed_in": "r²SCAN", "starting_structure": "a calculated one from the Alexandria database"}, "ground_state": {"method": "r²SCAN", "program": "our DFT code", "energy_above_hull_meV_per_atom": 88, "magnetic_order": "none"}, "repeats": [{"of": "Boltzmann transport at a constant relaxation time", "report": ["Where the record gives no value, any figure that this repeat has for it isn't a value either.", "VASP repeated HSE06, without spin–orbit coupling and on a coarser k-mesh, at 38 of the fit's k-points, chiefly those near the carriers' band edges. Its levels near the edges there differ from our DFT code's by up to 19 meV, and the fit was made again with those differences added. What the finer mesh and the coupling do to the bands is still our DFT code's, and is unchecked. The interpolation, the sums and what is assumed of the scattering are the same for both codes.", "The bands then have a gap of 8.84 eV.", "At the same dopings, the Seebeck coefficients in μV/K are −411, −220, −72 and none at 300 K; −501, −305, −129 and none at 600 K; −554, −357, −172 and none at 900 K.", "The doped conductivities over the relaxation time, in 10¹⁸/(Ω m s), are 0.053, 0.53, 5.1 and none at 300 K; 0.052, 0.52, 5.1 and none at 600 K; 0.051, 0.51, 5.0 and none at 900 K."], "run_times": {"this_calculation": ["Our DFT code, HSE06 single point with band energies, 7 runs (12 atoms, 16 k-points): from 11 s to 20 s (both of those: bands at 5 k-points) on 16 vCPUs (Intel Xeon), summing to 1.9 min.", "BoltzTraP2, band interpolation and Boltzmann transport (12 atoms, 34 bands, 79 irreducible k-points): 12 s on 4 vCPUs (AMD EPYC).", "BoltzTraP2, band interpolation and search for valleys (12 atoms, 34 bands, 79 irreducible k-points): 3 s on 4 vCPUs (AMD EPYC)."]}}], "notes_on_the_results": {"notes": ["The bands are r²SCAN's, corrected by a fit to HSE06's own levels at 38 k-points. Near the edges the fit misses a point that is left out of it by about 2 meV, on average.", "The bands have a gap of 8.86 eV, against a gap of 7.51 eV in r²SCAN with spin–orbit coupling.", "Within 0.3 eV of their bottom, the conduction bands have minima at Γ (one valley).", "A null Seebeck coefficient at one doping is where the Fermi level would lie over 0.5 eV beyond the gap, which wasn't calculated."]}, "run_times": {"this_property": ["Our DFT code, r²SCAN+SOC single point with band energies, 4 runs (12 atoms, 4×4×4 k-mesh): from 17 s (bands at 6 k-points) to 33 s (bands at 60 k-points) on 16 vCPUs (Intel Xeon), summing to 1.7 min.", "Our DFT code, HSE06+SOC single point with band energies, 2 runs (12 atoms, 3×3×3 k-mesh, light settings): 2.4 min (bands at 14 k-points) and 3.7 min (bands at 18 k-points) on 16 vCPUs (Intel Xeon).", "BoltzTraP2, band interpolation and Boltzmann transport (12 atoms, 34 bands, 79 irreducible k-points): 10 s on 4 vCPUs (AMD EPYC).", "BoltzTraP2, band interpolation and search for valleys (12 atoms, 34 bands, 79 irreducible k-points): 3 s on 4 vCPUs (AMD EPYC)."]}}